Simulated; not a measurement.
{"formula": "KIn2Sn2Cl7", "space_group": "Imm2", "property": "Bader charges", "method": {"name": "r²SCAN+rVV10, with Bader's analysis of the density", "program": "our DFT code", "known_error": "In our tests on over 100 crystals, our DFT code's and VASP's mean charges of an element differed by 0.01 e in the median, and by about 0.3 e at most, in perchlorates, where our DFT code's match a calculation with all the electrons."}, "notes": ["A Bader charge is not an oxidation state: in a salt it's usually smaller, and in an alloy it also counts how the atoms share the space.", "Our own script averages the atoms' charges, and gives any maximum of the density on a bond between two like atoms of a non-metal or metalloid to those atoms.", "The values leave out spin–orbit coupling.", "The remaining notes are on the crystal's structure and ground state.", "The gap of a halide in r²SCAN+rVV10 is typically 25 to 35% too narrow, by our tests.", "With spin–orbit coupling a gap in r²SCAN+rVV10 is usually too narrow, so it needn't be nearer the real one than the gap without."], "structure": {"cell": {"a": 5.469, "b": 23.235, "c": 6.128}, "sites": [["K", "2a", 0, 0, 0], ["In", "4d", 0, 0.2908, 0.5311], ["Sn", "4d", 0, 0.3891, 0.93], ["Cl", "2b", 0, 0.5, 0.8115], ["Cl", "4d", 0, 0.1034, 0.4052], ["Cl", "4d", 0, 0.2651, 0.082], ["Cl", "4d", 0, 0.4168, 0.3312]], "relaxed_in": "r²SCAN+rVV10", "starting_structure": "a calculated one from the Alexandria database"}, "values": {"mean_charges_e": {"K": 0.9, "In": 0.78, "Sn": 1.28, "Cl": -0.72}, "mean_basin_volumes_Å3": {"K": 23.9, "In": 30.8, "Sn": 22.4, "Cl": 34.2}}, "ground_state": {"method": "r²SCAN+rVV10", "program": "our DFT code", "energy_above_hull_meV_per_atom": 114, "magnetic_order": "none"}, "notes_on_the_results": {"notes": ["The basins leave out 5% of the cell, where the density is under 0.001 electrons per bohr³."]}, "run_times": {"this_property": ["Our DFT code, r²SCAN+rVV10 single point with Bader charges (12 atoms, 144 k-points): 27 s on 16 vCPUs (Intel Xeon)."]}}